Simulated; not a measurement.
{"molecule": "CuCl(vtms)", "what": "The cross section and rate for the ionisation of chloro(vinyltrimethylsilane)copper by electrons, with its polarisability, in the gas", "formula": "C5H12ClCuSi", "ligands": {"vtms": "vinyltrimethylsilane"}, "about": "Each species is calculated as one molecule in vacuum, in its lowest form found. Molecules are chosen to fill series, and some have never been made.", "series": ["The ions of Cu(vtms)X, in the gas", "The ions of CuClL (L neutral), in the gas"], "method": {"structure": "The lowest form found of the neutral, a singlet, from starts that the learned potential OrbMol-v2 proposed. It was relaxed in ωB97X-D3(BJ), in PySCF.", "cross_section": "The binary-encounter-Bethe (BEB) model of Kim and Rudd (Phys. Rev. A 50, 3954), a formula with no fitted constant, on the binding and kinetic energies of Hartree–Fock orbitals from PySCF 2.15.1. Those are in def2-TZVP. The level with the largest share (82%) of the orbital that ωB97X-D3(BJ)'s ion lacks is moved to ωB97M-V's vertical ionisation energy, as is any that lies above that, and the others keep Hartree–Fock's energies, which are often too deep. The rates depend strongly on those levels, so they're rougher than the peak. It's the total over all the ions that a collision gives, but leaves out excitation followed by autoionisation. Orbitals of like energies are listed together. Atoms beyond Ne have that basis uncontracted, and SBKJC core potentials, after Huo and Kim (Chem. Phys. Lett. 319, 576). Ionisation from those cores is left out.", "on_G₀W₀'s_levels": "The same sum, on ωB97X-D3(BJ)'s orbitals in that basis, with their binding energies from PySCF's G₀W₀ (density-fitted, by analytic continuation), and with no level moved. Each estimates a band of the photoelectron spectrum, without spin–orbit coupling, though beyond about 20 eV a real band often breaks up into satellites. Levels that DFT puts deeper than 40 eV only keep DFT's energies, and are marked so. A level's make-up is Löwdin's, in the free atoms' orbitals.", "dipole_and_polarisability": "ωB97M-V without its VV10 term, in PySCF, with all electrons in x2c-TZVPPall and diffuse functions. The polarisability is the electronic part alone, from the dipole in small static fields."}, "checks_against_measurements": ["On 1 measured peak cross section of a transition metal's compound, BEB on Hartree–Fock's levels is off by 0.30 Å² (2.0%), but that is too few to judge. BEB on G₀W₀'s levels is off by 9.7%.", "The rates, and the cross sections away from the peak, aren't checked.", "On 23 measured first photoelectron bands of transition metals' compounds (mostly closed shells), G₀W₀ is off by a mean of 0.25 eV (2.6%) and at most 0.7 eV, which passes the limit of 5% that was set beforehand. Their deeper levels aren't checked.", "On 16 measured polarisabilities (of hydrides, halides, three metallocenes and OsO4), ωB97M-V is off by a mean of 0.31 Å³ (3.6%), which passes the limit of 6% that was set beforehand, as do its trends. It had no case like this one, so this counts as unchecked."], "doubts": ["Some of these results are doubtful; see the notes after them."], "vertical_ionisation_energy_eV": {"ωB97M-V": 9.21, "PBE0-D3(BJ)": 9.03, "r²SCAN-D4": 8.88, "B2GP-PLYP-D3(BJ)": 10.1}, "Hartree–Fock_orbitals_[binding_eV,kinetic_eV,electrons]": [[10.2, 39.4, 4, "moved to the ionisation energy"], [10.8, 67.6, 2], [11.6, 48.8, 2], [12.3, 30.2, 2], [12.6, 52.4, 4], [14.1, 224.0, 4], [14.2, 242.7, 2], [14.4, 205.1, 2], [14.6, 160.2, 2], [14.8, 34.3, 2], [15.1, 38.4, 2], [15.2, 28.2, 2], [15.5, 30.8, 2], [15.8, 27.2, 4], [16.6, 30.8, 2], [17.8, 35.9, 2], [18.9, 28.3, 2], [22.7, 35.1, 2], [25.5, 33.0, 4], [26.7, 20.0, 2], [26.7, 24.7, 2], [29.6, 38.9, 2], [92.7, 137.3, 6], [141.4, 72.1, 2], [305.9, 435.9, 10]], "BEB_cross_section_Å²": {"10 eV": 0.221, "12 eV": 0.915, "15 eV": 2.67, "20 eV": 6.99, "30 eV": 13.6, "50 eV": 19.6, "70 eV": 21.2, "100 eV": 21.0, "200 eV": 17.3, "500 eV": 10.6, "1000 eV": 6.58}, "its_peak": {"eV": 80, "Å²": 21.3}, "BEB_rate_coefficient_for_Maxwellian_electrons_m³_per_s": {"kT = 2 eV": {"value": 5.1e-16, "with_the_methods'_highest_and_lowest_ionisation_energies": [3.6e-16, 6e-16]}, "kT = 3 eV": {"value": 4e-15, "with_the_methods'_highest_and_lowest_ionisation_energies": [3.2e-15, 4.4e-15]}, "kT = 5 eV": {"value": 2.6e-14, "with_the_methods'_highest_and_lowest_ionisation_energies": [2.3e-14, 2.7e-14]}, "kT = 10 eV": {"value": 1.4e-13, "with_the_methods'_highest_and_lowest_ionisation_energies": [1.3e-13, 1.4e-13]}}, "on_G₀W₀'s_levels": {"G₀W₀_levels_[binding_eV,kinetic_eV,electrons,make-up]": [[9.4, 80.4, 2, "78% Cl 3p, 20% Cu 3d"], [9.5, 68.1, 2, "79% Cl 3p"], [9.5, 139.8, 2, "46% Cu 3d, 36% Cl 3p"], [10.5, 185.5, 2, "66% Cu 3d"], [10.7, 100.6, 2, "45% C 2p, 30% Cu 3d"], [10.8, 168.5, 2, "60% Cu 3d, 28% C 2p"], [11.1, 153.4, 4, "56% Cu 3d, 20% C 2p"], [11.2, 81.1, 2, "50% C 2p, 23% Cu 3d"], [11.3, 114.5, 2, "39% Cu 3d, 29% C 2p"], [11.8, 114.5, 2, "41% Cu 3d, 32% C 2p"], [12.9, 72.1, 2, "54% C 2p, 22% Cu 3d"], [14.0, 28.3, 4, "58% C 2p, 38% H 1s"], [14.4, 28.5, 4, "59% C 2p, 36% H 1s"], [14.8, 24.7, 4, "59% C 2p, 32% H 1s"], [15.3, 27.4, 2, "59% C 2p, 26% H 1s"], [16.1, 32.1, 2, "65% C 2p"], [17.2, 25.7, 2, "65% C 2p, 20% H 1s"], [20.1, 35.4, 2, "35% C 2s, 29% H 1s"], [22.4, 33.8, 4, "51% C 2s, 37% H 1s"], [22.7, 16.0, 2, "92% Cl 3s"], [23.4, 29.0, 2, "48% C 2s, 31% H 1s"], [25.4, 39.2, 2, "63% C 2s"], [79.6, 137.2, 6, "100% Cu 3p", "DFT's"], [123.4, 72.0, 2, "99% Cu 3s", "DFT's"], [279.9, 435.5, 10, "99% C 1s", "DFT's"]], "BEB_cross_section_Å²": {"10 eV": 0.111, "12 eV": 0.855, "15 eV": 2.76, "20 eV": 7.42, "30 eV": 14.6, "50 eV": 21.0, "70 eV": 22.8, "100 eV": 22.8, "200 eV": 19.2, "500 eV": 12.0, "1000 eV": 7.45}, "its_peak": {"eV": 84, "Å²": 23.0}, "BEB_rate_coefficient_for_Maxwellian_electrons_m³_per_s": {"kT = 2 eV": 4.8e-16, "kT = 3 eV": 4e-15, "kT = 5 eV": 2.7e-14, "kT = 10 eV": 1.5e-13}, "agreement": "Its first level, at 9.42 eV, is 2% above ωB97M-V's vertical ionisation energy without its spin–orbit shift. Its peak is 8% above that on Hartree–Fock's levels, and its rate at kT = 3 eV is 1% above theirs."}, "in_ωB97M-V": {"dipole_moment_D": 6.24, "mean_polarisability_Å³": 18.4}, "atoms_in_ωB97X-D3(BJ)_Å": "Cu 0.000 0.000 0.000; Cl 0.564 1.910 0.663; C -0.271 -1.711 -1.145; C -0.559 -1.966 0.172; Si 0.703 -2.496 1.480; C 2.416 -2.145 0.824; C 0.364 -1.511 3.026; C 0.462 -4.325 1.784; H 0.745 -1.839 -1.541; H -1.056 -1.536 -1.890; H -1.621 -1.957 0.457; H 2.622 -2.684 -0.115; H 3.168 -2.469 1.562; H 2.567 -1.067 0.649; H -0.670 -1.664 3.378; H 0.510 -0.433 2.852; H 1.043 -1.822 3.836; H 0.645 -4.910 0.869; H 1.160 -4.681 2.560; H -0.561 -4.541 2.129", "notes_on_the_results": {"doubts": ["The double hybrid lies 0.89 eV outside the other functionals' range for the vertical ionisation energy. Either side may be wrong, as where one determinant describes a species badly.", "In B2GP-PLYP-D3(BJ), CuCl(vtms)⁺ at the neutral's structure slid away from the electronic state that it started in."]}, "run_times": ["ωB97X-D3(BJ) relaxations of a neutral species, with its vibrations, and its single points in four functionals and with spin–orbit coupling, and its ions at that structure, its Hartree–Fock orbitals and its dipole in small fields, in PySCF (20 atoms): 2,089 s on 8 vCPUs (AMD EPYC).", "ωB97X-D3(BJ) single points of a neutral and its cation, with the neutral's Hartree–Fock orbitals and G0W0 levels, in PySCF (20 atoms): 171 s on 8 vCPUs (AMD EPYC)."]}